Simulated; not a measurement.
{"formula": "ZrRuP", "space_group": "P-62m", "property": "phonon spectrum", "method": {"name": "harmonic phonons by finite displacements in r²SCAN", "program": "The DFT code for the forces and phonopy 4.13 for the interpolation, with our own scripts for the force constants and sums", "known_error": "In our tests on crystals that r²SCAN makes metals without moments, the entropy at 298 K was typically 2% from the measured one and at worst 13% too low (13 crystals), the highest optical frequency at Γ, without any longitudinal shift, typically 4% and at worst 14% (14), and the zone's boundary wasn't tested."}, "notes": ["The force constants are from frozen waves at 4 distinct wavevectors, on a superlattice that is at least 7 Å across.", "The electrons are smeared by 0.15 eV, which weakens any anomaly that comes from the Fermi surface.", "On a superlattice under 10 Å across the displacements may be off by 5% or more, since it has few of the long waves on which they rest.", "The sums over the modes are given whether or not the crystal survives to each temperature, and leave out anharmonicity, thermal expansion and the electrons' part.", "The k-points can move a metal's low modes far: in our tests a denser mesh raised one by half in one metal, and made a large imaginary one real in another.", "An instability that the Fermi surface causes between the calculated wavevectors could be missed, as could a weak one to a uniform strain.", "The Debye temperature is that of a Debye spectrum with the same mean frequency, and can lie far from the usual one, which rests on the sound waves.", "The dispersion's lines are in the reciprocal axes of the conventional cell, and run from Γ up to the wave that doubles the primitive cell. A point with * is interpolated, which is least sure for the lowest branches, and can make a real mode imaginary. On a superlattice under 10 Å across, a low mode with * can be off by half or more, as one was in our test of HfVGe.", "The remaining notes are on the crystal's structure and ground state.", "A real form can lie above another if it is made at high pressure or temperature. DFT can also misrank two forms, as r²SCAN puts rutile above anatase, and hcp Co above bcc."], "caution": "The crystal's structure or ground state is in some doubt; see the notes after the results.", "structure": {"cell": {"a": 6.443, "c": 3.811}, "sites": [["Zr", "3f", 0.4165, 0, 0], ["Ru", "3g", 0.7552, 0, 0.5], ["P", "1a", 0, 0, 0], ["P", "2d", "1/3", "2/3", 0.5]], "relaxed_in": "r²SCAN", "starting_structure": "a calculated one from the Materials Project"}, "values": {"has_imaginary_modes": false, "highest_frequency_cm-1": 373, "optical_frequencies_at_gamma_cm-1": [79, 79, 92, 131, 131, 167, 167, 168, 176, 176, 181, 202, 215, 215, 248, 309, 309, 321, 324, 339, 339, 353, 353, 361], "frequencies_at_zone_boundary_cm-1": {"M": [56, 72, 93, 97, 105, 120, 139, 143, 147, 155, 167, 168, 170, 189, 197, 200, 211, 234, 278, 299, 328, 335, 338, 340, 342, 349, 354], "L": [96, 103, 108, 127, 129, 130, 136, 138, 142, 161, 169, 170, 171, 184, 202, 208, 210, 224, 312, 320, 329, 342, 347, 363, 367, 367, 370], "A": [100, 100, 120, 120, 129, 129, 135, 152, 152, 163, 169, 171, 183, 183, 186, 214, 214, 247, 304, 304, 332, 332, 356, 366, 366, 366, 373]}, "dispersion_cm-1": {"(ζ, 0, 0)": {"ζ = 0": [0, 0, 0, 79, 79, 92, 131, 131, 167, 167, 168, 176, 176, 181, 202, 215, 215, 248, 309, 309, 321, 324, 339, 339, 353, 353, 361], "ζ = 1/4*": [47, 54, 75, 79, 92, 104, 131, 135, 155, 164, 168, 171, 171, 186, 198, 209, 214, 242, 295, 304, 326, 329, 337, 337, 349, 353, 357], "ζ = 1/2": [56, 72, 93, 97, 105, 120, 139, 143, 147, 155, 167, 168, 170, 189, 197, 200, 211, 234, 278, 299, 328, 335, 338, 340, 342, 349, 354]}, "(ζ, ζ, 0)": {"ζ = 0": [0, 0, 0, 79, 79, 92, 131, 131, 167, 167, 168, 176, 176, 181, 202, 215, 215, 248, 309, 309, 321, 324, 339, 339, 353, 353, 361], "ζ = 1/3*": [62, 62, 99, 109, 109, 118, 134, 134, 158, 158, 162, 178, 182, 182, 183, 204, 204, 233, 287, 287, 330, 336, 343, 343, 344, 344, 345], "ζ = 1/2": [56, 72, 93, 97, 105, 120, 139, 143, 147, 155, 167, 168, 170, 189, 197, 200, 211, 234, 278, 299, 328, 335, 338, 340, 342, 349, 354]}, "(0, 0, ζ)": {"ζ = 0": [0, 0, 0, 79, 79, 92, 131, 131, 167, 167, 168, 176, 176, 181, 202, 215, 215, 248, 309, 309, 321, 324, 339, 339, 353, 353, 361], "ζ = 1/4*": [73, 73, 110, 110, 119, 132, 142, 142, 157, 157, 163, 166, 166, 178, 184, 215, 215, 243, 306, 306, 337, 337, 338, 350, 359, 359, 366], "ζ = 1/2": [100, 100, 120, 120, 129, 129, 135, 152, 152, 163, 169, 171, 183, 183, 186, 214, 214, 247, 304, 304, 332, 332, 356, 366, 366, 366, 373]}}, "density_of_states": {"bin_width_cm-1": 20, "percent_of_modes": [0, 0, 1, 2, 6, 8, 10, 11, 10, 7, 8, 3, 1, 0, 2, 5, 11, 8, 7]}, "mean_frequency_cm-1": 214, "mean_frequency_by_element_cm-1": {"Zr": 169, "Ru": 161, "P": 312}, "debye_temperature_of_the_mean_frequency_K": 411, "widest_gap_cm-1": 30, "branch_groups": [{"branches": 18, "range_cm-1": [0, 248], "kinetic_energy_percent": {"Ru": 48, "Zr": 45}}, {"branches": 9, "range_cm-1": [278, 373], "kinetic_energy_percent": {"P": 87}}], "zero_point_energy_meV_per_atom": 39.8, "vibrational_free_energy_meV_per_atom": {"50 K": 40, "100 K": 37, "200 K": 23, "298 K": -2, "600 K": -118, "1000 K": -331}, "vibrational_entropy_J_per_K_mol_atoms": {"50 K": 1.9, "100 K": 7.9, "200 K": 19.5, "298 K": 28.1, "600 K": 44.6, "1000 K": 57.1}, "isochoric_heat_capacity_J_per_K_mol_atoms": {"50 K": 4.9, "100 K": 12.8, "200 K": 20.2, "298 K": 22.5, "600 K": 24.3, "1000 K": 24.7}, "isochoric_specific_heat_at_298_K_J_per_g_K": 0.303, "mean_on_site_force_constant_N_per_m": {"Zr": 174, "Ru": 178, "P": 187}, "rms_displacement_along_one_axis_at_298_K_Å": {"Zr": 0.064, "Ru": 0.069, "P": 0.067}, "rms_displacement_along_one_axis_at_0_K_Å": {"Zr": 0.035, "Ru": 0.035, "P": 0.045}, "rms_displacement_by_axis_at_298_K_Å": {"Zr": {"c": 0.066, "perpendicular to c": 0.062}, "Ru": {"c": 0.088, "perpendicular to c": 0.058}, "P": {"c": 0.062, "perpendicular to c": 0.069}}}, "measured": ["Measured: Debye temperature 345 K (calorimetric, low-temperature specific heat)."], "ground_state": {"method": "r²SCAN", "program": "dft", "energy_above_hull_meV_per_atom": 17, "magnetic_order": "none"}, "notes_on_the_results": {"notes": ["The zone's boundary is listed only where a wave doubles the cell. The softest mode there has 95% of its kinetic energy on Ru, and moves the atoms mostly along c. Ru moves furthest.", "The remaining notes are on the crystal's structure and ground state.", "The crystal lies 17 meV per atom above another structure of this formula, one from the Materials Project in space group Pnma."]}, "run_times": {"this_property": ["r²SCAN single point (9 atoms, 576 k-points): 19 s on 4 vCPUs (AMD EPYC).", "r²SCAN single point, 28 runs: from 14 s (9 atoms, 576 k-points) to 89 s (18 atoms, 288 k-points) on 16 vCPUs, summing to 21 min.", "phonopy, phonon spectrum and thermal properties from given force constants (9 atoms): 2 s on 4 vCPUs (AMD EPYC).", "phonopy, phonon density of states from given force constants (9 atoms): 2 s on 4 vCPUs (AMD EPYC).", "phonopy, phonon dispersion from given force constants (9 atoms): 2 s on 4 vCPUs (AMD EPYC).", "Together these used 5.5 vCPU-hours."]}}